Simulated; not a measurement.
{"formula": "CuAlGeSe4", "space_group": "I-4", "property": "spin–orbit splittings at the band edges", "method": {"name": "r²SCAN with spin–orbit coupling", "program": "dft", "known_error": "In our tests on 11 semiconductors with no atom heavier than tellurium, r²SCAN's split-off energies were typically 5% under the measured ones (in Carrier and Wei, arXiv:cond-mat/0403409), while its gaps are usually too narrow, and its spin splittings have had only one test against measurement (Sakano et al., arXiv:1205.3005)."}, "notes": ["The bands, and so the gap, were made self-consistent with spin–orbit coupling, with no atom moved.", "Coordinates of k are in the reciprocal axes of the conventional cell.", "The remaining notes are on the crystal's structure and ground state.", "r²SCAN puts Cu's and Ag's filled d levels too high, so such a compound's gap is typically 0.6 to 1.1 eV too narrow, and can close."], "values": {"r²SCAN_gap_without_the_coupling_eV": 1.34, "r²SCAN_gap_with_the_coupling_eV": 1.28, "valence_top_at": "Γ", "conduction_bottom_at": "zone-boundary point k = (0.5, 0.5, 0)", "valence_split_off_energy_eV": 0.17, "valence_spin_splitting_meV": 0, "valence_spin_splitting_coefficient_α_eV_Å": 0.16, "conduction_spin_splitting_meV": 0, "conduction_spin_splitting_coefficient_α_eV_Å": 0.21}, "measured": ["Measured on CuAlGeSe4 (tetragonal): band gap 2.25 eV."], "structure": {"cell": {"a": 5.526, "c": 10.735}, "sites": [["Cu", "2a", 0, 0, 0], ["Al", "2c", 0, 0.5, 0.25], ["Ge", "2b", 0, 0, 0.5], ["Se", "8g", 0.2359, 0.2582, 0.6312]], "relaxed_in": "r²SCAN", "starting_structure": "a calculated one from the Materials Project"}, "ground_state": {"method": "r²SCAN", "program": "dft", "energy_above_hull_meV_per_atom": 0, "magnetic_order": "none"}, "notes_on_the_results": {"notes": ["Without the coupling, the valence edge at Γ has three levels within 122 meV. With it, the second pair of levels there lies 61 meV lower than the first, and the third 237 meV lower. That fits one threefold level which the crystal field has split, with a split-off energy of 174 meV, though the levels' orbitals weren't examined.", "Without the coupling, the conduction edge isn't a threefold level that lies clear of the other bands, so it gets no split-off energy.", "Spins at the valence edge: the band's two branches lie within 1 meV of each other. Near Γ they part by 2αk, with a linear coefficient α of 0.16 eV Å across [0 0 1] and next to nothing along it. The two branches carry next to no spin.", "Spins at the conduction edge: the band's two branches lie within 1 meV of each other. Near the zone-boundary point k = (0.5, 0.5, 0) they part by 2αk, with a linear coefficient α of 0.21 eV Å roughly along [3 2 0], 0.10 along [0 0 1], and next to nothing at right angles to both. The spins mix Rashba's pattern with a radial one. Their component along any one axis makes up at most 83% of their squared length, with each direction of k weighted by its splitting squared. The points that are equivalent to it, or nearly, have other axes, and over them all the share is 41%. Rashba's pattern makes up 40% of the spins' squared length, with the same weights."]}, "run_times": {"this_property": ["r²SCAN+SOC single point with band energies (7 atoms, 4×4×4 k-mesh, with a search for the band edges over many further k-points): 20 s on 16 vCPUs (AMD EPYC)."]}}